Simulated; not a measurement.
{"series": "Capture at the (-1/-2) level of Ga_As in zinc-blende GaAs, alone and with a neighbouring defect", "what_changes": "the neighbour", "about": "These values are gathered from the members' own records, and the series may have further members that aren't given here. A pair of members is compared in the methods that have both. The methods disagree on it if two put it in opposite orders, each by more than any stated margin, and it's otherwise too close to tell if one is within that margin. Signs are counted likewise. A percentage is null where the mean size is within the margin. Agreement between methods doesn't show that they're right.", "quantities": [{"quantity": "the level above the valence band, in eV", "methods_and_checks": ["DFT, in supercells of 120 to 224 sites, with the screened hybrid HSE06, r²SCAN with 1/ε∞ of exact exchange (DD-r²SCAN), the middle-range hybrid HISS and plain r²SCAN. Each has its own band edges and its own curves, along the line between the two charges' minima. A small v is a vacancy. HSE06's levels passed their lab check, missing 55 measured ones, mostly in Si, Ge and GaN, by 0.13 eV on average (10% of the gap), while HISS's and r²SCAN's failed it. HSE06's differences within a host missed by 0.14 eV, nearly their own mean size, its only three in oxides were about 0.4 eV too shallow, and no gate oxide or silicon nitride was checked."], "members": [{"member": "Ga_As", "HSE06": 0.75, "DD-r²SCAN": 0.75, "HISS": 0.89, "r²SCAN": 0.56}, {"member": "Be_Ga–Ga_As", "note": "Its own record has further notes.", "HSE06": 1.2, "DD-r²SCAN": 1.14, "HISS": 1.45, "r²SCAN": 0.91}, {"member": "B_Ga–Ga_As", "note": "Its own record has further notes. The search for starts, in HSE06 or r²SCAN, met a state well under its own lowest B_Ga–Ga_As(-2), at this charge or another, in which the host had rearranged further or another defect had formed. That state wasn't taken as a start.", "HSE06": 0.8, "DD-r²SCAN": 0.8, "HISS": 0.95, "r²SCAN": 0.61}, {"member": "C_As–Ga_As", "note": "Its own record has further notes.", "HSE06": 0.83, "DD-r²SCAN": 0.75, "HISS": 1.03, "r²SCAN": 0.56}, {"member": "Ga_As–N_As", "HSE06": 0.83, "DD-r²SCAN": 0.82, "HISS": 0.97, "r²SCAN": 0.64}, {"member": "Ga_As–Mg_Ga", "note": "Its own record has further notes. It's outside the gap in r²SCAN.", "HSE06": 1.32, "DD-r²SCAN": 1.23, "HISS": 1.5, "r²SCAN": 1.03}, {"member": "Ga_As–Si_As", "note": "Its own record has further notes.", "HSE06": 0.88, "DD-r²SCAN": 0.8, "HISS": 1.05, "r²SCAN": 0.62}, {"member": "Cu_Ga–Ga_As", "r²SCAN": 0.54}, {"member": "Ga_As–Zn_Ga", "note": "Its own record has further notes. It's outside the gap in r²SCAN.", "HSE06": 1.29, "DD-r²SCAN": 1.21, "HISS": 1.51, "r²SCAN": 0.98}, {"member": "Ga_As–Ga_As", "HSE06": 0.58, "r²SCAN": 0.45}]}, {"quantity": "the mean of the two charges' relaxation energies, in eV", "methods_and_checks": ["DFT, in supercells of 120 to 224 sites, with the screened hybrid HSE06, r²SCAN with 1/ε∞ of exact exchange (DD-r²SCAN), the middle-range hybrid HISS and plain r²SCAN. Each has its own band edges and its own curves, along the line between the two charges' minima. A small v is a vacancy. These missed their lab check: 20 in HSE06, mostly in GaN, were too large by 0.17 eV on average (53% of their mean), as an offset and not a factor, though changes within a host were good to 28%."], "members": [{"member": "Ga_As"}, {"member": "Be_Ga–Ga_As", "note": "Its own record has further notes."}, {"member": "B_Ga–Ga_As", "note": "Its own record has further notes."}, {"member": "C_As–Ga_As", "note": "Its own record has further notes."}, {"member": "Ga_As–N_As"}, {"member": "Ga_As–Mg_Ga", "note": "Its own record has further notes."}, {"member": "Ga_As–Si_As", "note": "Its own record has further notes."}, {"member": "Cu_Ga–Ga_As"}, {"member": "Ga_As–Zn_Ga", "note": "Its own record has further notes."}, {"member": "Ga_As–Ga_As"}]}, {"quantity": "the classical barrier to capturing an electron, in eV, where the level is in the gap and the curves give one under 2.5", "methods_and_checks": ["DFT, in supercells of 120 to 224 sites, with the screened hybrid HSE06, r²SCAN with 1/ε∞ of exact exchange (DD-r²SCAN), the middle-range hybrid HISS and plain r²SCAN. Each has its own band edges and its own curves, along the line between the two charges' minima. A small v is a vacancy. These missed their lab check: half of 16 in HSE06 were 0.12 to 2.3 eV where the measured activation energy is under 0.09, so a high one doesn't show that the real capture is slow."], "members": [{"member": "Ga_As", "r²SCAN": 0.04}, {"member": "Be_Ga–Ga_As", "note": "Its own record has further notes.", "DD-r²SCAN": 0.07, "HISS": 0.06}, {"member": "B_Ga–Ga_As", "note": "Its own record has further notes.", "HSE06": 0.09, "r²SCAN": 0.03}, {"member": "C_As–Ga_As", "note": "Its own record has further notes. DD-r²SCAN's and HISS's rest on an extended curve.", "HSE06": 0.0, "DD-r²SCAN": 0.0, "HISS": 0.0, "r²SCAN": 0.04}, {"member": "Ga_As–N_As", "r²SCAN": 0.03}, {"member": "Ga_As–Mg_Ga", "note": "Its own record has further notes.", "HSE06": 0.05, "DD-r²SCAN": 0.02, "HISS": 0.01}, {"member": "Ga_As–Si_As", "note": "Its own record has further notes. HSE06's and HISS's rest on an extended curve.", "HSE06": 0.0, "DD-r²SCAN": 0.02, "HISS": 0.01, "r²SCAN": 0.02}, {"member": "Cu_Ga–Ga_As"}, {"member": "Ga_As–Zn_Ga", "note": "Its own record has further notes.", "DD-r²SCAN": 0.05, "HISS": 0.05}, {"member": "Ga_As–Ga_As", "note": "HISS's rests on an extended curve."}]}, {"quantity": "the classical barrier to capturing a hole, in eV, where the level is in the gap and the curves give one under 2.5", "methods_and_checks": ["DFT, in supercells of 120 to 224 sites, with the screened hybrid HSE06, r²SCAN with 1/ε∞ of exact exchange (DD-r²SCAN), the middle-range hybrid HISS and plain r²SCAN. Each has its own band edges and its own curves, along the line between the two charges' minima. A small v is a vacancy. These missed their lab check: half of 16 in HSE06 were 0.12 to 2.3 eV where the measured activation energy is under 0.09, so a high one doesn't show that the real capture is slow."], "members": [{"member": "Ga_As", "note": "HSE06's, DD-r²SCAN's, HISS's and r²SCAN's rest on an extended curve."}, {"member": "Be_Ga–Ga_As", "note": "Its own record has further notes. HSE06's is not found, as the level stops moving."}, {"member": "B_Ga–Ga_As", "note": "Its own record has further notes. HSE06's, DD-r²SCAN's, HISS's and r²SCAN's rest on an extended curve."}, {"member": "C_As–Ga_As", "note": "Its own record has further notes. HSE06's is not found, as the level stops moving."}, {"member": "Ga_As–N_As", "note": "HSE06's, DD-r²SCAN's, HISS's and r²SCAN's rest on an extended curve."}, {"member": "Ga_As–Mg_Ga", "note": "Its own record has further notes. HSE06's is over 2.5."}, {"member": "Ga_As–Si_As", "note": "Its own record has further notes. HSE06's is not found, as the level stops moving."}, {"member": "Cu_Ga–Ga_As", "note": "HSE06's, DD-r²SCAN's, HISS's and r²SCAN's rest on an extended curve."}, {"member": "Ga_As–Zn_Ga", "note": "Its own record has further notes. HSE06's is not found, as too few points count."}, {"member": "Ga_As–Ga_As", "note": "HSE06's is 0.6 to 1.1, by where the extension begins. r²SCAN's rests on an extended curve."}]}]}